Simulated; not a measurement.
{"formula": "CeAc3O6", "space_group": "R-3", "property": "band gap", "method": {"name": "HSE06, without phonons or spin–orbit coupling", "program": "dft", "known_error": "We have no test on such magnets, and in our tests on 44 magnetic insulators of 3d metals HSE06 missed the measured gap by 0.7 eV on average."}, "notes": ["The least direct gap is taken within one spin.", "Spin–orbit coupling, which is left out, splits a partly filled f shell, and may change this gap markedly.", "Coordinates of k are in the reciprocal axes of the conventional cell.", "The remaining notes are on the crystal's structure and ground state.", "r²SCAN+U can choose the wrong magnetic order, or give one to a crystal that really has none."], "caution": "The crystal's structure or ground state is in some doubt; see the notes after the results.", "structure": {"cell": {"a": 10.584, "c": 12.31}, "sites": [["Ce", "3a", 0, 0, 0], ["Ce", "3b", 0, 0, 0.5], ["Ac", "18f", 0.0379, 0.2657, 0.2095], ["O", "18f", 0.0271, 0.1843, 0.874], ["O", "18f", 0.0302, 0.2158, 0.4069]], "relaxed_in": "r²SCAN+U (U = 1 eV on Ce)", "starting_structure": "a calculated one from the Alexandria database"}, "values": {"band_gap_eV": 1.86, "gap_type": "indirect, but nearly direct", "valence_top_at": "zone-boundary point k = (0, 1, 0.5)", "conduction_bottom_at": "Γ", "least_direct_gap_eV": 1.87, "least_direct_gap_at": "Γ", "band_gap_with_spin_orbit_eV": null, "sizes_of_the_largest_moments_within_atomic_spheres_μB": {"Ce": 0.94}}, "ground_state": {"method": "r²SCAN+U", "program": "dft", "energy_above_hull_meV_per_atom": 16, "band_gap_eV": 0.43, "band_gap_with_spin_orbit_eV": 0.4, "magnetic_order": "ferromagnetic", "kind_of_order_is_decided_in_this_method": false}, "notes_on_the_results": {"notes": ["Both edges belong to the majority spin.", "HSE06 with spin–orbit coupling isn't set up here for magnets. The change that the coupling makes in r²SCAN+U would leave a gap of 1.83 eV, but what it does to this partly filled shell there needn't hold in HSE06.", "The remaining notes are on the crystal's structure and ground state.", "The magnetic order is undecided, since the lowest states are too close to rank with confidence."]}, "run_times": {"this_property": ["HSE06 single point with band energies (20 atoms, 3×3×3 k-mesh, bands at 1 k-point, spin-polarised): 7.4 min on 32 vCPUs (Intel Xeon)."]}}